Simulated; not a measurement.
{"material": "amorphous SiO₂/largely crystalline HfO₂ with an oxide layer of 75% P and 25% Po", "family": "dipole layers between amorphous silica and largely crystalline hafnia", "design": {"dopant": "P", "codopant": "Po", "share": 25}, "added_cations_1e14_per_cm2": {"P": 5.44, "Po": 1.81}, "method": "Learned potentials made this structure. NEP89 quenched the two films, and PET-MAD relaxed them, and then, with every mass set to 25 u, melted the middle of the stack at 5000 K, held it at 3200 K for 4.5 ps, cooled it to 1400 K in 9 ps and then to 100 K, and relaxed it. r²SCAN at 500 eV (PAW, Γ point, dipole correction) then relaxed it for up to 12 steps, towards 0.12 eV/Å. Atoms tagged 0 stayed where the potentials put them, and those tagged 2 moved as one body. The undoped stacks' and crystalline oxides' values were calculated beforehand in the DFT code, with the same PAW files. A threshold shift is the vacuum step of a blank, which is the same stack with a layer of HfO₂, less this stack's. In trials with P alone, no chain of bonds joined the silica to the hafnia in 3 of 16 cells. The shift of such a cell is that of two separate faces with the oxide between them, and not of a bonded gate stack.", "check_against_measurements": "This method missed its check: for six elements, differences between mean shifts were 0.32 V off, where 0.25 was allowed and predicting no change gives 0.44. That supports a large change's direction, and not its size. The other quantities are unchecked. No measured shift was compared for P. No measured shift was compared for Po.", "limits": "There is no silicon channel, gate metal or fixed charge, and the layer was put at the interface by hand. The potentials have no explicit long-range electrostatics. PET-MAD's energies favour large dipoles more than r²SCAN's do, so it probably exaggerates differences between layers. The slab's free faces can set its gap. The melt's height is fixed by an assumed volume for each oxide, which the added thickness mostly repeats.", "note": "This is one small glass. Its step scatters from glass to glass by 0.6 to 1.2 V, depending on the layer, so only the mean of many is a prediction. A state's shares are as the DFT code divides it among the atoms, and another division would give other shares.", "zero_of_the_shifts": "The blank only adds HfO₂ to HfO₂, which should shift nothing, yet its vacuum step lies 0.26 ± 0.05 V from that of the stack with no layer, for an unknown cause. So the zero of these shifts is unsure by about that much, and those from the blank were mostly more negative than the measured ones.", "threshold_shift_of_all_cells_V": {"mean": -1.216, "standard_error": 0.086, "cells": 121, "mean_from_the_stack_with_no_layer": -0.967}, "r2SCAN": {"vacuum_step_hafnia_less_silica_eV": 0.591, "slab_gap_eV": 2.014, "highest_filled_state_shares": {"Si": 0.0, "O": 0.96, "Hf": 0.04, "Po": 0.0, "P": 0.0}, "lowest_empty_state_shares": {"Si": 0.01, "O": 0.47, "Hf": 0.01, "Po": 0.49, "P": 0.02}, "threshold_shift_V": -2.071, "largest_force_left_eV_per_angstrom": 1.347, "dopants": {"P": {"effective_coordination_number": 3.86, "oxygen_bond_angstrom": 1.532, "share_of_its_oxygens_on_Si": 0.17, "share_of_its_oxygens_on_Hf": 0.52}, "Po": {"effective_coordination_number": 3.27, "oxygen_bond_angstrom": 2.047, "share_of_its_oxygens_on_Si": 0.0, "share_of_its_oxygens_on_Hf": 0.43}}, "Si_O_Si_bridges": 44, "oxygens_on_one_Si": 8, "O_O_bonds": 0}, "structure_from_the_learned_potentials": {"cell_angstrom": [10.5, 10.5, 30.0], "elements": "Si O Si O O O O O O Si O O Si O O O Si O O O Si O O O Si O O O O O Si O Si Si Si Si Si Si O O O O O Si Si O O O Si O O Si O Si Si O O Si O Si O O O O Si O O O O O Si O O Hf O O O O O O O O Hf Hf O Hf O O Hf O O O O O O O O O Hf Hf Hf Hf Hf Hf Hf O Hf O O O O O Hf Hf Hf Hf O O O Hf O O O Hf O O O Hf O O O O O Hf Hf O O O O Hf O Hf O O Po O Po P P O O O O P O O O O O O O O O O O P O P O O P", "tags": "001010011000010001111111000001010000111000110110110101100110010001101110211221221112112121212112221212111221111211212211222211222212122112121221111111111111111111111111111", "positions_angstrom": [[4.132, 8.754, 5.832], [2.688, 8.373, 5.13], [7.484, 9.742, 12.083], [7.721, 10.191, 6.193], [8.524, 8.498, 11.959], [3.812, 10.216, 6.44], [1.936, 1.716, 5.95], [4.005, 3.089, 10.035], [3.774, 9.186, 12.264], [5.612, 3.394, 6.544], [0.353, 2.418, 8.04], [10.269, 0.332, 6.546], [8.254, 7.881, 8.367], [9.094, 2.772, 10.253], [8.756, 3.938, 7.802], [3.432, 5.638, 8.25], [9.342, 2.672, 8.633], [1.66, 2.237, 10.601], [2.023, 7.173, 12.051], [6.525, 2.308, 10.34], [3.52, 7.711, 11.559], [5.863, 4.938, 10.245], [7.515, 2.689, 12.653], [1.272, 6.292, 9.708], [0.407, 1.832, 6.502], [3.043, 1.366, 8.219], [9.001, 9.326, 8.35], [4.945, 4.82, 6.12], [0.233, 7.231, 5.451], [7.055, 9.63, 13.681], [9.237, 6.753, 5.89], [3.406, 7.783, 9.926], [8.638, 3.799, 6.175], [2.546, 6.866, 8.875], [3.883, 5.871, 6.695], [1.753, 7.31, 5.977], [1.03, 6.089, 11.284], [5.916, 2.7, 13.142], [3.761, 0.534, 10.544], [9.83, 2.774, 5.674], [2.514, 5.866, 5.8], [5.71, 3.415, 8.148], [0.197, 2.809, 12.663], [6.583, 8.107, 20.01], [7.04, 8.724, 5.974], [5.408, 4.167, 12.647], [7.319, 10.1, 16.103], [8.46, 1.379, 8.155], [5.538, 3.451, 9.71], [8.281, 0.539, 11.523], [4.424, 7.41, 6.72], [8.462, 6.978, 11.354], [5.634, 8.903, 5.17], [5.798, 5.484, 11.771], [7.911, 2.096, 11.17], [9.16, 6.843, 7.513], [8.917, 5.226, 5.462], [3.075, 1.797, 9.797], [8.063, 7.219, 9.812], [3.354, 1.25, 6.651], [6.888, 8.104, 7.495], [9.949, 6.347, 11.609], [7.098, 3.296, 5.878], [4.581, 2.198, 6.139], [8.854, 0.055, 7.305], [1.367, 0.551, 14.705], [5.205, 1.28, 12.653], [1.863, 7.658, 7.597], [7.289, 6.112, 12.054], [4.684, 6.656, 11.969], [4.686, 0.002, 11.742], [8.114, 7.74, 5.227], [9.191, 1.578, 24.816], [4.747, 5.991, 17.379], [8.066, 4.877, 21.166], [6.382, 1.576, 24.866], [9.192, 5.081, 24.814], [2.635, 8.475, 21.293], [1.452, 3.327, 23.054], [3.947, 8.577, 24.817], [8.507, 6.253, 17.195], [2.656, 5.186, 21.273], [3.656, 6.792, 20.553], [10.486, 10.325, 24.443], [6.665, 8.756, 18.553], [1.773, 4.686, 19.404], [3.942, 1.583, 24.812], [2.588, 3.081, 18.543], [7.82, 1.578, 23.343], [1.824, 6.883, 19.594], [3.983, 6.826, 22.857], [8.089, 5.451, 14.859], [9.198, 8.579, 24.816], [0.819, 3.017, 20.301], [0.894, 5.343, 17.622], [3.939, 5.081, 24.818], [6.381, 5.076, 24.867], [3.977, 3.334, 22.857], [8.844, 1.924, 17.861], [5.236, 6.827, 24.443], [5.947, 10.457, 17.878], [2.571, 5.078, 23.341], [9.431, 3.393, 20.847], [1.76, 1.511, 19.258], [8.515, 5.778, 19.31], [6.702, 3.328, 23.053], [10.489, 6.827, 24.438], [4.174, 9.752, 16.972], [7.664, 8.831, 21.042], [8.432, 1.618, 21.213], [10.232, 1.036, 19.061], [9.228, 3.326, 22.859], [1.445, 6.518, 16.23], [3.872, 10.105, 20.794], [7.819, 5.078, 23.342], [0.373, 7.392, 20.812], [9.231, 10.326, 22.859], [1.133, 5.078, 24.864], [6.282, 6.807, 16.168], [8.999, 10.339, 20.466], [1.132, 1.576, 24.87], [6.388, 8.579, 24.868], [6.706, 10.326, 23.051], [5.232, 3.328, 24.441], [7.768, 0.595, 18.721], [5.146, 8.32, 20.771], [6.707, 6.829, 23.056], [5.239, 10.326, 24.441], [1.455, 10.328, 23.054], [3.982, 10.324, 22.86], [1.799, 1.036, 17.103], [9.232, 6.829, 22.856], [10.386, 5.314, 20.353], [2.574, 8.579, 23.343], [2.568, 1.578, 23.344], [2.669, 1.182, 21.052], [3.314, 6.063, 16.107], [1.458, 6.829, 23.049], [8.285, 7.902, 15.189], [10.482, 3.326, 24.443], [0.794, 7.969, 14.733], [7.824, 8.578, 23.344], [1.139, 8.576, 24.866], [9.374, 7.502, 19.529], [9.974, 3.85, 14.533], [9.295, 10.045, 14.518], [0.596, 9.491, 13.623], [7.745, 6.486, 15.908], [7.948, 9.41, 14.963], [3.932, 5.366, 19.055], [2.67, 9.879, 18.983], [6.65, 6.513, 19.654], [6.067, 9.716, 11.302], [6.236, 2.962, 16.237], [5.682, 1.816, 17.036], [1.976, 8.395, 17.039], [5.814, 2.728, 14.745], [8.753, 3.627, 18.871], [7.77, 2.914, 16.291], [1.52, 4.585, 11.612], [1.211, 2.93, 15.448], [2.76, 2.716, 12.83], [9.976, 1.416, 16.203], [0.126, 9.359, 20.806], [0.572, 5.454, 14.594], [3.159, 8.971, 17.809], [3.992, 7.789, 18.408], [1.603, 3.05, 12.004], [5.145, 0.416, 19.583], [5.67, 4.274, 16.737], [0.992, 1.466, 15.939]]}, "structure_after_r2SCAN": {"cell_angstrom": [10.5, 10.5, 30.0], "elements": "Si O Si O O O O O O Si O O Si O O O Si O O O Si O O O Si O O O O O Si O Si Si Si Si Si Si O O O O O Si Si O O O Si O O Si O Si Si O O Si O Si O O O O Si O O O O O Si O O Hf O O O O O O O O Hf Hf O Hf O O Hf O O O O O O O O O Hf Hf Hf Hf Hf Hf Hf O Hf O O O O O Hf Hf Hf Hf O O O Hf O O O Hf O O O Hf O O O O O Hf Hf O O O O Hf O Hf O O Po O Po P P O O O O P O O O O O O O O O O O P O P O O P", "tags": "001010011000010001111111000001010000111000110110110101100110010001101110211221221112112121212112221212111221111211212211222211222212122112121221111111111111111111111111111", "positions_angstrom": [[4.132, 8.754, 5.832], [2.688, 8.373, 5.13], [7.564, 9.726, 12.004], [7.721, 10.191, 6.193], [8.536, 8.447, 11.873], [3.812, 10.216, 6.44], [1.936, 1.716, 5.95], [4.006, 3.044, 10.004], [3.75, 9.118, 12.258], [5.612, 3.394, 6.544], [0.353, 2.418, 8.04], [10.269, 0.332, 6.546], [8.254, 7.881, 8.367], [9.105, 2.794, 10.239], [8.756, 3.938, 7.802], [3.432, 5.638, 8.25], [9.342, 2.672, 8.633], [1.681, 2.116, 10.62], [2.057, 7.117, 12.002], [6.526, 2.244, 10.276], [3.571, 7.627, 11.539], [5.854, 4.86, 10.312], [7.542, 2.551, 12.583], [1.251, 6.358, 9.681], [0.407, 1.832, 6.502], [3.043, 1.366, 8.219], [9.001, 9.326, 8.35], [4.945, 4.82, 6.12], [0.233, 7.231, 5.451], [7.359, 9.788, 13.66], [9.237, 6.753, 5.89], [3.466, 7.741, 9.91], [8.638, 3.799, 6.175], [2.546, 6.866, 8.875], [3.883, 5.871, 6.695], [1.753, 7.31, 5.977], [1.032, 6.028, 11.246], [6.001, 2.592, 13.167], [3.816, 0.473, 10.531], [9.83, 2.774, 5.674], [2.514, 5.866, 5.8], [5.71, 3.415, 8.148], [0.451, 2.852, 12.821], [6.988, 7.749, 19.482], [7.04, 8.724, 5.974], [5.526, 4.109, 12.78], [8.147, 10.298, 15.914], [8.46, 1.379, 8.155], [5.535, 3.403, 9.712], [8.312, 0.472, 11.293], [4.424, 7.41, 6.72], [8.474, 6.919, 11.328], [5.634, 8.903, 5.17], [5.831, 5.401, 11.841], [7.921, 2.041, 11.096], [9.16, 6.843, 7.513], [8.917, 5.226, 5.462], [3.09, 1.743, 9.817], [8.057, 7.161, 9.778], [3.354, 1.25, 6.651], [6.888, 8.104, 7.495], [9.971, 6.323, 11.566], [7.098, 3.296, 5.878], [4.581, 2.198, 6.139], [8.854, 0.055, 7.305], [1.926, 0.383, 14.266], [5.204, 1.208, 12.689], [1.863, 7.658, 7.597], [7.298, 6.082, 12.041], [4.698, 6.57, 11.992], [4.701, -0.054, 11.768], [8.114, 7.74, 5.227], [9.592, 1.226, 24.288], [5.408, 5.898, 17.09], [8.464, 4.515, 20.592], [6.782, 1.224, 24.338], [9.592, 4.728, 24.286], [3.045, 8.122, 20.729], [1.852, 2.975, 22.527], [4.348, 8.225, 24.289], [8.832, 6.053, 16.748], [2.966, 4.901, 20.699], [4.038, 6.486, 20.051], [10.887, 9.973, 23.915], [6.989, 8.382, 17.994], [2.186, 4.341, 18.86], [4.343, 1.231, 24.284], [3.011, 2.753, 18.04], [8.22, 1.226, 22.815], [2.171, 6.529, 18.875], [4.384, 6.474, 22.329], [8.924, 5.6, 14.306], [9.598, 8.227, 24.289], [1.271, 2.716, 19.841], [1.213, 4.861, 16.748], [4.34, 4.728, 24.29], [6.782, 4.724, 24.34], [4.377, 2.982, 22.329], [9.184, 1.436, 17.334], [5.637, 6.475, 23.915], [6.484, 10.248, 17.621], [2.971, 4.726, 22.813], [9.839, 3.004, 20.318], [2.17, 1.196, 18.802], [8.842, 5.348, 18.762], [7.103, 2.976, 22.526], [10.889, 6.475, 23.911], [4.788, 9.639, 16.565], [8.076, 8.453, 20.507], [8.816, 1.284, 20.72], [10.651, 0.758, 18.593], [9.629, 2.974, 22.332], [2.111, 6.453, 15.837], [4.312, 9.774, 20.331], [8.219, 4.726, 22.815], [0.74, 6.97, 20.222], [9.632, 9.974, 22.331], [1.533, 4.726, 24.336], [6.735, 6.517, 15.456], [9.448, 9.977, 20.058], [1.532, 1.224, 24.342], [6.789, 8.227, 24.341], [7.106, 9.974, 22.523], [5.632, 2.976, 23.913], [8.351, -0.004, 18.434], [5.581, 7.964, 20.291], [7.108, 6.477, 22.528], [5.64, 9.974, 23.913], [1.856, 9.976, 22.527], [4.382, 9.972, 22.332], [2.328, 0.613, 16.704], [9.632, 6.477, 22.329], [10.762, 4.919, 19.646], [2.975, 8.226, 22.815], [2.968, 1.226, 22.816], [3.1, 0.848, 20.566], [3.965, 6.003, 15.766], [1.858, 6.477, 22.521], [8.662, 7.996, 14.982], [10.883, 2.974, 23.915], [1.009, 7.909, 14.651], [8.224, 8.226, 22.816], [1.539, 8.224, 24.338], [9.662, 7.076, 19.056], [10.882, 3.993, 14.963], [9.728, 9.995, 14.005], [1.034, 9.292, 13.379], [8.247, 6.397, 15.394], [8.461, 9.49, 14.714], [4.349, 5.108, 18.52], [3.197, 9.681, 18.527], [6.926, 6.156, 19.0], [6.07, 9.629, 11.377], [6.955, 2.897, 16.02], [6.883, 1.762, 17.103], [2.585, 8.362, 16.478], [6.089, 2.473, 14.793], [9.163, 3.177, 18.312], [8.42, 2.913, 15.698], [1.517, 4.51, 11.353], [2.085, 2.683, 15.209], [3.01, 2.869, 12.609], [10.614, 1.372, 15.803], [0.569, 8.914, 20.247], [1.496, 5.431, 14.18], [3.728, 8.843, 17.337], [4.452, 7.622, 17.972], [1.709, 3.057, 11.979], [5.71, 0.167, 19.296], [6.384, 4.162, 16.578], [1.639, 1.262, 15.563]]}, "run_times": ["melt and quench of 2 cells with the learned potential PET-MAD, 64 runs (171 atoms): 2,550 to 6,141 s each on 4 vCPUs (AMD EPYC, Intel Xeon).", "r²SCAN relaxation, 126 runs (171 atoms): 370 to 3,231 s each on 16 vCPUs (AMD EPYC, Intel Xeon).", "HSE06 single point, 4 runs (171 atoms): 713 to 1,000 s each on 16 vCPUs (AMD EPYC)."]}